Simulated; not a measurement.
{"formula": "C6H4LiNO3", "space_group": "C2/c", "property": "orbital make-up of the electronic states", "method": {"name": "r²SCAN+rVV10, with Löwdin's projections of the states", "program": "our DFT code", "known_error": "In our tests on 61 crystals, our DFT code and VASP agreed within 0.05 eV on a centre and 1 point on a share nine times in ten, but another choice of orbitals often changes a share by 10 to 60% of itself, and typically moves a centre by 0.1 eV, or by 0.3 for an early metal's d and 0.7 for a metal's p."}, "notes": ["Our DFT code projects the states on free atoms' orbitals, made orthogonal by Löwdin's method, and our own script averages over energy, so counts and shares are approximate.", "A shell's centre is the mean energy of the middle 80% of its filled states, over all its element's atoms, and its marks are the means around their 10% and 90% points. Its count includes its share of the bonds, so a formally empty shell has one too.", "Energies are from the valence-band top, and states are counted down to −12 eV. A shell may have gaps between its marks, so its centre is a mean and needn't be a level. Weight in a distant band can pull a mark far out, and the centre too.", "The shares of the highest filled and the lowest empty state are means over any states that are degenerate with them. Those within 0.3 eV can differ, since a flatter band nearby can outweigh that state.", "The rest of the states lies in shells that aren't named, such as most elements' outer s, or in no orbital, as between the atoms. Most metals' empty p shells aren't projected on, so their neighbours' counts and shares take in part of that weight.", "The remaining notes are on the crystal's structure and ground state.", "The gap in r²SCAN+rVV10 is typically 20 to 30% too narrow, by our tests."], "caution": "Some of these results are doubtful; see the notes after them.", "structure": {"cell": {"a": 15.767, "b": 8.467, "c": 10.759, "beta": 123.04}, "sites": [["Li", "8f", 0.052, 0.0649, 0.4436], ["C", "8f", 0.0779, 0.328, 0.9926], ["C", "8f", 0.1191, 0.3803, 0.2341], ["C", "8f", 0.1503, 0.0299, 0.7785], ["C", "8f", 0.1737, 0.3709, 0.0323], ["C", "8f", 0.2155, 0.4234, 0.2769], ["C", "8f", 0.2449, 0.4209, 0.1761], ["O", "8f", 0.0398, 0.2931, 0.4463], ["O", "8f", 0.0867, 0.005, 0.6422], ["O", "8f", 0.1329, 0.0168, 0.8785], ["N", "8f", 0.0509, 0.3342, 0.0924], ["H", "8f", 0.0192, 0.2849, 0.8845], ["H", "8f", 0.0917, 0.3744, 0.3072], ["H", "8f", 0.1932, 0.3635, 0.9505], ["H", "8f", 0.2324, 0.0405, 0.6091]], "relaxed_in": "r²SCAN+rVV10", "starting_structure": "a measured one from the Crystallography Open Database"}, "values": {"filled_shells": {"C 2p": {"electrons_per_atom": 2.7, "centre_eV": -5.07, "lower_mark_eV": -10.1, "upper_mark_eV": -1.0}, "O 2p": {"electrons_per_atom": 4.8, "centre_eV": -2.59, "lower_mark_eV": -6.9, "upper_mark_eV": -0.3}, "N 2p": {"electrons_per_atom": 2.6, "centre_eV": -6.92, "lower_mark_eV": -11.5, "upper_mark_eV": -3.1}, "H 1s": {"electrons_per_atom": 0.7, "centre_eV": -6.05, "lower_mark_eV": -10.2, "upper_mark_eV": -3.6}}, "shares_within_0.3_eV_of_the_valence_band_top_percent": {"O 2p": 58, "C 2p": 35, "N 2p": 6, "the rest": 2}, "shares_within_0.3_eV_of_the_conduction_band_bottom_percent": {"C 2p": 55, "N 2p": 20, "O 2p": 20, "the rest": 4}, "shares_of_the_highest_filled_state_percent": {"O 2p": 59, "C 2p": 33, "N 2p": 6, "the rest": 1}, "shares_of_the_lowest_empty_state_percent": {"C 2p": 54, "N 2p": 21, "O 2p": 20, "the rest": 5}}, "ground_state": {"method": "r²SCAN+rVV10", "program": "our DFT code", "energy_above_hull_meV_per_atom": 313, "magnetic_order": "none"}, "notes_on_the_results": {"notes": ["What a shell has below the lowest energy that is counted, as in the 2s bands of N, O and F, is left out, so its count can be short. That limit may run through a band here, so the marks and centres of C 2p, N 2p and H 1s may depend on it."]}, "run_times": {"this_property": ["Our DFT code, r²SCAN+rVV10 single point with density of states (60 atoms, 4×4×4 k-mesh, 8×8×8 k-mesh for the density of states): 2.5 min on 16 vCPUs (AMD EPYC)."]}}